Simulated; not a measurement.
{"series": "AlBrCl3*, on the clean faces of conductors", "what_changes": "the face", "about": "These values are gathered from the members' own records, and the series may have further members that aren't given here. A pair of members is compared in the methods that have both. The methods disagree on it if two put it in opposite orders, each by more than any stated margin, and it's otherwise too close to tell if one is within that margin. Signs are counted likewise. A percentage is null where the mean size is within the margin. Agreement between methods doesn't show that they're right.", "quantities": [{"quantity": "the energy of Al(solid) + HBr(g) + 3 HCl(g) → AlBrCl3* + 2 H2(g), in eV", "methods_and_checks": ["Plane-wave PAW DFT. rev-vdW-DF2 made the structures and vibrations, from starts that learned potentials proposed, and r²SCAN+rVV10, optB88-vdW and RPBE are single points on those structures. optB88-vdW is close kin to rev-vdW-DF2, so their agreement shows little, and RPBE has no dispersion, so it binds large fragments too weakly. A star marks what is adsorbed. Each fragment is alone in its cell on a clean face, where a film that grows is crowded and rough. Energies are electronic, with no zero-point energy unless they say so. Against 9 binding energies of H, O and small molecules on Ru, Rh and Ir, derived from measurements, the mean absolute error was 0.33 eV (29% of the mean size) in rev-vdW-DF2, 0.49 (43%) in r²SCAN+rVV10, 0.33 (29%) in optB88-vdW and 0.29 (25%) in RPBE. In rev-vdW-DF2, all of them were too strong. RPBE's error is mostly that of NH₃ and two alkanes, which it binds too weakly or not at all. In rev-vdW-DF2, 7 differences between them of over 0.2 eV (0.61 on average) were 25% off, and 100% had the right sign. So rev-vdW-DF2 missed our pass mark (0.2 eV and 25%, with differences under 50% off and 85% right in sign). Trends between faces are barely tested. No measured case had a halogen, a precursor or a large ligand, or was on Mo or a compound. In all 26 whole reactions that were checked against tabulated enthalpies (of metal halides, carbonyls and RuO₄), all four methods put the way from the gaseous precursor to the film too far uphill, by a mean 1.6 to 1.9 eV a molecule (47% to 57% of the mean size). Their spread doesn't show this error, and how it's shared among the steps is unknown."], "members": [{"member": "Al₃Sc(111)", "rev-vdW-DF2": -5.98, "r²SCAN+rVV10": -6.2, "optB88-vdW": -6.44, "RPBE": -4.7}, {"member": "Al₃Ta(110)", "rev-vdW-DF2": -6.8, "r²SCAN+rVV10": -7.06, "optB88-vdW": -7.11, "RPBE": -5.36}, {"member": "Al₃Ti(110)", "note": "In DFT 3 of its 6 starts didn't stay whole, and the lowest of those became AlCl3* + Br*, so this minimum may be a high and short-lived one, whose energy is no guide to how strongly the face binds it.", "rev-vdW-DF2": -5.84, "r²SCAN+rVV10": -6.04, "optB88-vdW": -6.29, "RPBE": -4.73}, {"member": "γ-TiAl(110)", "rev-vdW-DF2": -6.1, "r²SCAN+rVV10": -6.37, "optB88-vdW": -6.44, "RPBE": -4.8}], "agreement": {"margin": 0.05, "all methods but RPBE": {"on_each_member's_sign": {"agree": 4, "disagree": 0}, "on_each_pair's_order": {"agree": 5, "disagree": 0, "too_close_to_tell": 1}}, "all methods": {"on_each_member's_sign": {"agree": 4, "disagree": 0}, "on_each_pair's_order": {"agree": 4, "disagree": 0, "too_close_to_tell": 2}}, "r²SCAN+rVV10 against rev-vdW-DF2": {"on_each_member's_sign": {"agree": 4, "disagree": 0}, "on_each_pair's_order": {"agree": 6, "disagree": 0}, "mean_difference": -0.238, "mean_absolute_difference_as_percent_of_the_mean_size": 3.8, "mean_absolute_difference_in_changes_between_members_as_percent_of_their_mean_size": 8.3}, "optB88-vdW against rev-vdW-DF2": {"on_each_member's_sign": {"agree": 4, "disagree": 0}, "on_each_pair's_order": {"agree": 5, "disagree": 0, "too_close_to_tell": 1}, "mean_difference": -0.39, "mean_absolute_difference_as_percent_of_the_mean_size": 6.3, "mean_absolute_difference_in_changes_between_members_as_percent_of_their_mean_size": 18.7}, "RPBE against rev-vdW-DF2": {"on_each_member's_sign": {"agree": 4, "disagree": 0}, "on_each_pair's_order": {"agree": 5, "disagree": 0, "too_close_to_tell": 1}, "mean_difference": 1.28, "mean_absolute_difference_as_percent_of_the_mean_size": 20.8, "mean_absolute_difference_in_changes_between_members_as_percent_of_their_mean_size": 33.7}}}]}